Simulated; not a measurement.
{"formula": "TlFeOsO6", "space_group": "P312", "property": "plasma frequency and Fermi velocity", "method": {"name": "r²SCAN+U (U = 2.5 eV on Fe)", "program": "The DFT code and BoltzTraP2 26.3.1", "known_error": "In our tests on 28 metals, its plasma frequencies missed the measured ones by 13% in the median and were mostly too high, most of all in the magnets Fe and FeSn, at 1.7 and 2.6 times the measured."}, "notes": ["BoltzTraP2 interpolated the bands from 252 irreducible k-points. The sums over the Fermi surface are at 300 K, without spin–orbit coupling. The plasma frequency is Drude's, unscreened. All electrons are taken to have one mean free path λ, which isn't calculated. Correlations that make electrons heavier are left out.", "These figures depend on the U, and this method can leave a real Mott insulator metallic.", "These are the figures of the magnetic order that is given, and can change much with that order.", "The remaining notes are on the crystal's structure and ground state.", "The magnetic orders were compared without spin–orbit coupling, which is strong on Os, and can change which is lowest.", "r²SCAN+U can choose the wrong magnetic order, or give one to a crystal that really has none."], "caution": "The crystal's structure or ground state is in some doubt; see the notes after the results.", "structure": {"cell": {"a": 5.178, "c": 4.699}, "sites": [["Tl", "1a", 0, 0, 0], ["Fe", "1d", "1/3", "2/3", 0.5], ["Os", "1f", "2/3", "1/3", 0.5], ["O", "6l", 0.3749, 0.0125, 0.7244]], "relaxed_in": "r²SCAN+U (U = 2.5 eV on Fe)", "starting_structure": "a calculated one from the Alexandria database"}, "values": {"plasma_frequency_eV": 1.65, "rms_fermi_velocity_1e5_m_per_s": 2.0, "resistivity_times_mean_free_path_1e-16_ohm_m2": 42.5, "lowest_plasma_frequency_eV": 1.52, "highest_plasma_frequency_eV": 1.87, "resistivity_times_mean_free_path_along_best_axis_1e-16_ohm_m2": 34.9, "resistivity_times_mean_free_path_along_worst_axis_1e-16_ohm_m2": 47.8, "spin_polarisation_of_current_percent": 10}, "ground_state": {"method": "r²SCAN+U", "program": "dft", "energy_above_hull_meV_per_atom": 92, "magnetic_order": "ferrimagnetic"}, "notes_on_the_results": {"notes": ["The plasma frequency is 1.52 eV in the ab plane and 1.87 along c, with a root mean square of 1.65.", "The resistivity times λ is 47.8 × 10⁻¹⁶ Ω m² in the ab plane and 34.9 along c, with a harmonic mean of 42.5.", "The mean plasma frequency is 1.22 eV for the majority spin and 1.11 eV for the minority spin, which add in squares. In these sums the two spins have 0.05 and 0.27 states per eV and atom, with root-mean-square velocities of 3.86 and 1.46 × 10⁵ m/s. With one relaxation time, the current's spin polarisation is 10%, in favour of the majority spin.", "The remaining notes are on the crystal's structure and ground state.", "The crystal comes out as a metal with its U, which suits insulators: a U favours moments, and an order of charges or orbitals that would open a gap can be missed."]}, "run_times": {"this_property": ["r²SCAN+U single point with band energies, 3 runs (9 atoms, 1,100 k-points, spin-polarised): from 22 s (bands at 95 k-points) to 26 s (bands at 320 k-points) on 16 vCPUs, summing to 71 s.", "BoltzTraP2, band interpolation and Boltzmann transport, 2 runs (9 atoms, 5 bands): 4 s (95 irreducible k-points) and 4 s (252 irreducible k-points) on 4 vCPUs (Intel Xeon).", "Together these used 19 vCPU-minutes."]}}